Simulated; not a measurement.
{"formula": "CdGaON", "space_group": "Pca2_1", "property": "point defect", "of": {"defect": "interstitial H"}, "method": {"name": "r²SCAN supercell at one k-point, searched from several starting structures in PBEsol, corrected for its size, and set against HSE06's band edges", "program": "VASP 6.6.1, with our DFT code for the band edges and the permittivity, and pydefect 0.10.1 for the correction", "known_error": "Hydrogen's levels were 0.07 eV from measured ones on average in eight semiconductors; formation energies were 0.5 eV off for Schottky and Frenkel pairs, nearly all in halides, and a like calculation of neutral oxygen vacancies was 0.8 eV off."}, "notes": ["Charges from +1 to −1 were calculated, in a supercell of 64 atoms whose images lie 10.5 Å apart. There, at one mean-value k-point, away from Γ, VASP relaxed eleven defect structures with PBEsol, and then, with r²SCAN, the best at each charge that the defect held. A relaxation stops, often at its first step in the second functional, once it is predicted to gain under 4 meV more in the first or 8 meV in the second, and that gain is counted. One that runs out of steps may have up to 50 meV left. The size correction (after Kumagai and Oba) uses a static permittivity of 10.1 to 12.8 by axis.", "Only its likeliest places were calculated, so a lower one may have been missed. Only the nearest neighbours are listed, so longer bonds may be left out.", "The remaining notes are on the crystal's structure and ground state.", "The gap of an oxide of Zn, Cd, In or tetravalent Sn in r²SCAN is often half the real one."], "caution": "Some of these results are doubtful; see the notes after them.", "values": {"host_band_gap_eV": 1.65, "stable_charges": [1, 0], "transition_levels": [{"charges": "+1/0", "above_valence_band_eV": 1.63, "below_conduction_band_eV": 0.02, "kind": "shallow donor"}], "formation_energy_with_fermi_level_at_valence_band_top_eV": {"+1": -0.61, "0": 1.03}, "formation_energy_with_fermi_level_in_mid_gap_eV": 0.22, "growth_for_these_energies": {"favours_the_defect": "most", "chemical_potentials_from_elements_at_0_K_eV": {"H": -0.71}, "in_equilibrium_with": ["H₂ gas at 1000 K and 1 bar"]}}, "structure": {"cell": {"a": 5.803, "b": 6.92, "c": 5.347}, "sites": [["Cd", "4a", 0.0711, 0.1448, 0], ["Ga", "4a", 0.0909, 0.6051, 0.0097], ["O", "4a", 0.0479, 0.1516, 0.4268], ["N", "4a", 0.1042, 0.5937, 0.3694]], "relaxed_in": "r²SCAN", "starting_structure": "a calculated one from the Open Quantum Materials Database"}, "ground_state": {"method": "r²SCAN", "program": "our DFT code", "energy_above_hull_meV_per_atom": 51, "magnetic_order": "none"}, "notes_on_the_results": {"notes": ["Aligned by the mean electrostatic potential, HSE06's valence-band top lies 0.55 eV below r²SCAN's, and its conduction-band bottom 0.23 eV above r²SCAN's, whose gap is 0.87 eV with the supercell's settings. Unless it is said below, a deep level stays put while those edges move, so its depth changes by that edge's shift.", "The level (+1/0) is shallow: no deeper state of its electron was found by a search that began in PBEsol, and a hydrogen-like model with a calculated band mass of 0.16 free-electron masses binds it by roughly 0.017 eV.", "At a charge of +1, it has 1 N at 1.03 Å.", "With the Fermi level at the valence-band top, the formation energy is 4.25 eV at a charge of −1. By these runs that charge is never stable, and in a larger cell the defect may not keep it.", "H₂ is taken as no richer than at 1000 K and 1 bar, and all else is at 0 K. Steam and hydrogen's other gaseous compounds are counted only as solids at 0 K, so in a crystal that hydrogen reduces easily the true formation energy is higher. With the Fermi level less than 0.61 eV above the valence-band top its energy is below zero, so it would form until it had pushed the Fermi level back."]}, "run_times": {"this_property": ["Our DFT code, r²SCAN single point (16 atoms, 48 k-points): 13 s on 4 vCPUs (Intel Xeon 6975P-C).", "Our DFT code, HSE06 single point (16 atoms, 90 k-points): 99 s on 16 vCPUs (AMD EPYC).", "Our DFT code, r²SCAN single point with band energies (16 atoms, 108 k-points, bands at 4 k-points): 3 s on one H100 GPU.", "Our DFT code, r²SCAN DFPT Γ-point phonons, permittivity and Born charges with their ground state (16 atoms, 120 k-points, 1,188-point k-mesh for the density and further k-points of its own for the field's response): 8.2 min on 16 vCPUs (AMD EPYC).", "pydefect, finite-size charge corrections, 11 runs: 2 to 3 s each on 4 vCPUs, summing to 30 s.", "Its runs, timed or not, include those on the perfect crystal, and any on an element, but not those behind its hull of competing phases."]}}